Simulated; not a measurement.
{"formula": "C12H16Cl3N8Ru", "space_group": "C2/c", "property": "refractive index and optical absorption", "method": {"name": "r²SCAN+rVV10 by independent particles, moved to HSE06's gap, without excitons, local fields, phonons or spin–orbit coupling", "program": "dft", "known_error": "We have no test on magnets, and in our tests on 54 other crystals with direct gaps over 1.2 eV, it missed the refractive index measured below the gap by 3% on average."}, "notes": ["The onsets share the error of HSE06's gap. In our one test on a magnet of a 4d or 5d metal HSE06's gap was about 2 eV wider than the measured one, and in 44 magnetic insulators of 3d metals it missed by 0.7 eV on average.", "Coordinates of k are in the reciprocal axes of the conventional cell.", "The remaining notes are on the crystal's structure and ground state.", "Without a U, the gap in r²SCAN+rVV10 of a compound with moments on an open d shell can be several times too narrow.", "r²SCAN+rVV10 can choose the wrong magnetic order, or give one to a crystal that really has none."], "caution": "Some of these results are doubtful; see the notes after them.", "structure": {"cell": {"a": 9.544, "b": 18.481, "c": 9.643, "beta": 89.65}, "sites": [["Ru", "4e", 0, 0.1339, 0.25], ["C", "8f", 0.0846, 0.1705, 0.5517], ["C", "8f", 0.0959, 0.3472, 0.931], ["C", "8f", 0.1792, 0.1509, 0.6505], ["C", "8f", 0.1953, 0.3289, 0.8352], ["C", "8f", 0.2102, 0.0925, 0.0257], ["C", "8f", 0.224, 0.0914, 0.4578], ["N", "8f", 0.1136, 0.1327, 0.4317], ["N", "8f", 0.1576, 0.3964, 0.0174], ["N", "8f", 0.184, 0.1331, 0.1365], ["N", "8f", 0.2336, 0.3984, 0.411], ["H", "8f", -0.011, 0.3304, 0.9461], ["H", "8f", -0.0019, 0.2078, 0.5565], ["H", "8f", 0.1088, 0.4232, 0.0975], ["H", "8f", 0.1371, 0.0562, 0.9766], ["H", "8f", 0.1551, 0.4264, 0.3627], ["H", "8f", 0.1922, 0.167, 0.7569], ["H", "8f", 0.1911, 0.292, 0.7489], ["H", "8f", 0.2248, 0.4441, 0.6155], ["Cl", "4e", 0, 0.0071, 0.25], ["Cl", "4e", 0, 0.2605, 0.25], ["Cl", "4e", 0, 0.4881, 0.25]], "relaxed_in": "r²SCAN+rVV10", "starting_structure": "a measured one from the Crystallography Open Database"}, "values": {"refractive_index_at_long_wavelengths": 1.76, "electronic_permittivity": 3.11, "refractive_index_at_589_nm": 1.8, "refractive_index_at_589_nm_by_polarisation": {"at 41° from a": 1.79, "along b": 1.79, "at 41° from c": 1.82}, "birefringence_at_long_wavelengths": 0.013, "birefringence_at_589_nm": 0.03, "abbe_number": null, "onset_of_direct_absorption_at_1_per_μm_eV": 2.38, "onset_above_band_gap_eV": 0.32, "onset_of_direct_absorption_at_10_per_μm_eV": 4.29, "direct_absorption_at_589_nm_per_μm": 0.33, "efficiency_of_an_ideal_solar_cell_0.5_μm_thick_by_direct_absorption_percent": 4.9}, "ground_state": {"method": "r²SCAN+rVV10", "program": "dft", "energy_above_hull_meV_per_atom": 185, "magnetic_order": "antiferromagnetic", "kind_of_order_is_decided_in_this_method": false}, "notes_on_the_results": {"notes": ["Every transition is moved up by 1.42 eV, which makes the least direct gap 2.07 eV, as in HSE06. That is also its band gap, to within 0.02 eV.", "The transition across r²SCAN+rVV10's least direct gap, at the zone-boundary point k = (0, 1, 0), is forbidden or nearly so: its Kane energy 2|p|²/m is under 0.01 eV. No transition at that point up to 3.0 eV higher has a mean Kane energy of 1 eV.", "Direct absorption that is under 1 per μm, but can still matter in a thick piece, begins at the least direct gap of 2.07 eV.", "Some polarisation reaches 1 per μm at 2.36 eV, and each has done so by 5.11 eV. But they don't all reach it at once until 5.51 eV.", "Up to 9 eV, the mean ε₂, smoothed by 0.1 eV, has 5 peaks, of which the lowest in energy and the most prominent are 0.19 at 3.8 eV, 0.91 at 4.4 eV, 4.9 at 6.9 eV and 4.4 at 7.8 eV.", "Light of 589 nm lies above the direct gap, so the index there is the real part of a complex one, which we haven't tested and which can change fast with the wavelength. The mean index doesn't rise from 656 nm to 486, where it is 1.80 and 1.78, so it has no Abbe number.", "Sunlight (AM1.5G) offers 13.2 mA/cm² above the band gap of 2.06 eV, of which a film 500 nm thick on a mirror, with no reflection at its front, absorbs 3.1. With only the radiative loss of a perfect absorber with that gap, a film's efficiency would be 4.9%. That is as uncertain as the absorption near the edge.", "The shift exceeds the gap that it corrects, so the strength of the absorption near the edge is uncertain. Where that absorption is strong, the index is uncertain too, even at long wavelengths. In a magnet one shift for all transitions is crude, and those within an ion's own shell, which colour many such crystals, are missing.", "The remaining notes are on the crystal's structure and ground state.", "The magnetic order is undecided, since the lowest states are too close to rank with confidence.", "The gap depends on the order: in r²SCAN+rVV10 and on the same k-points, another state, with a net moment of 1.0 μB per formula unit, has a gap that is 0.11 eV narrower.", "The ground state leaves out spin–orbit coupling, which is strong on Ru, and can change or remove the moments, and with them the order and any gap."]}, "run_times": {"this_property": ["HSE06 single point with band energies (80 atoms, 12 k-points, bands at 4 k-points, spin-polarised): 5.7 min on 32 vCPUs (Intel Xeon).", "r²SCAN+rVV10 single point with independent-particle optics (80 atoms, 48 k-points, 24-point k-mesh for the optics, 351 bands, k·p interpolation between the k-points, spin-polarised): 5.7 min on 16 vCPUs (Intel Xeon).", "r²SCAN+rVV10 single point with independent-particle optics (80 atoms, 48 k-points, 1 k-point for the optics, 106 empty bands, spin-polarised): 7.9 min on 16 vCPUs (Intel Xeon).", "Together these used 6.7 vCPU-hours."]}}